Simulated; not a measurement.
{"formula": "LiIn2S3Br", "space_group": "R-3m", "property": "electric field gradients and quadrupole couplings", "method": {"name": "r²SCAN", "program": "dft", "known_error": "In our tests on 74 crystals, 83 quadrupole couplings of various elements lay typically 10% from the measured ones, and within 25% four times in five, though small ones can be far off."}, "notes": ["The gradients are for atoms at rest. Vzz is the tensor's principal value of largest size. A coupling is the size of eQVzz/h, for the isotope's tabulated quadrupole moment Q (Stone, IAEA, INDC(NDS)-0833, 2021). A site's number counts its element's sites in the structure's order.", "Spin–orbit coupling is left out, which can move the gradients at and beside In. In our tests it moved some heavy elements' by next to nothing, and Bi's in Bi₂Se₃ by over half.", "The remaining notes are on the crystal's structure and ground state.", "The gap in r²SCAN is typically 20 to 30% too narrow, by our tests."], "structure": {"cell": {"a": 7.755, "c": 18.622}, "sites": [["Li", "6c", 0, 0, 0.4032], ["In", "3a", 0, 0, 0], ["In", "9d", 0.5, 0, 0.5], ["S", "18h", 0.1527, 0.8473, 0.0904], ["Br", "6c", 0, 0, 0.2638]], "relaxed_in": "r²SCAN", "starting_structure": "a calculated one, made by putting other elements into a structure from the Materials Project or the Crystallography Open Database and relaxing it with the learned potential PET-OMat"}, "values": {"sites": {"Li": {"Vzz_1e21_V_per_m2": 0.155, "asymmetry": 0.0, "isotope": "7Li", "quadrupole_coupling_size_MHz": 0.15, "highest_NQR_line_MHz": 0.075}, "In1": {"Vzz_1e21_V_per_m2": -2.64, "asymmetry": 0.0, "isotope": "115In", "quadrupole_coupling_size_MHz": 49.2, "highest_NQR_line_MHz": 8.2}, "In2": {"Vzz_1e21_V_per_m2": 21.2, "asymmetry": 0.06, "isotope": "115In", "quadrupole_coupling_size_MHz": 397, "highest_NQR_line_MHz": 66.1}, "S": {"Vzz_1e21_V_per_m2": -4.63, "asymmetry": 0.13, "isotope": "33S", "quadrupole_coupling_size_MHz": 7.77, "highest_NQR_line_MHz": 3.9}, "Br": {"Vzz_1e21_V_per_m2": 3.34, "asymmetry": 0.0, "Vzz_axis": "along c (towards a neighbouring Li)", "isotope": "79Br", "quadrupole_coupling_size_MHz": 25.0, "highest_NQR_line_MHz": 12.5}}}, "ground_state": {"method": "r²SCAN", "program": "dft", "energy_above_hull_meV_per_atom": 32, "magnetic_order": "none"}, "notes_on_the_results": {"notes": ["By Löwdin's projections, Br's p orbital along the axis of Vzz holds 1.80 electrons, and the two across it 1.79 each on average. These counts move charge from anions to cations, so they compare only between sites with like neighbours, and to about 0.03 electron. In our tests an imbalance of under 0.2 electron followed the gradient poorly."]}, "run_times": {"this_property": ["r²SCAN single point with electric field gradients (14 atoms, 5×5×5 k-mesh): 19 s on 4 vCPUs (Intel Xeon).", "r²SCAN single point (14 atoms, 5×5×5 k-mesh): 17 s on 4 vCPUs (Intel Xeon).", "Together these used 2.4 vCPU-minutes."]}}